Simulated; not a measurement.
{"formula": "Ag2HgSiSe2S2", "space_group": "C2", "property": "large polarons", "method": {"name": "r²SCAN, by Fröhlich's model and Feynman's solution of it, from the band masses, the Born charges and the vibrations at Γ", "program": "dft", "known_error": "In our tests on six simple semiconductors and halides, the electrons' coupling lay within 20% of the value that follows from measurements in five (listed by Devreese, arXiv:cond-mat/0004497) and was half of it in CuCl (whose measured phonon we took from memory), and holes, edges of d or f bands and compounds of Pb, Bi or Po weren't tested."}, "notes": ["Spin–orbit coupling is left out. Where an edge is made of the levels of Hg or Se, other than s levels, it can change that carrier's mass severalfold, and the other values change with the mass.", "Masses are in electron masses, at the polar phonons' energy from each band edge, and α is the Fröhlich coupling. The model leaves out short-range forces, which can trap a carrier whatever its α.", "Here k is in the reciprocal vectors of the cell that is given.", "The remaining notes are on the crystal's structure and ground state.", "r²SCAN puts Cu's and Ag's filled d levels too high, so such a compound's gap is typically 0.6 to 1.1 eV too narrow, and can close."], "caution": "Some of these results are doubtful; see the notes after them.", "values": {"electron_frohlich_coupling": null, "electron_polaron_binding_meV": null, "electron_polaron_mass_m_e": null, "hole_frohlich_coupling": null, "hole_polaron_binding_meV": null, "hole_polaron_mass_m_e": null, "mean_longitudinal_polar_phonon_meV": null}, "structure": {"cell": {"a": 13.01, "b": 5.686, "c": 5.719, "beta": 115.34}, "sites": [["Ag", "4c", 0.2474, 0, 0.2932], ["Hg", "2a", 0, 0.567, 0], ["Si", "2b", 0, 0.0476, 0.5], ["Se", "4c", 0.1254, 0.8135, 0.8263], ["S", "4c", 0.1044, 0.2489, 0.3724]], "relaxed_in": "r²SCAN", "starting_structure": "a calculated one from the Open Quantum Materials Database"}, "ground_state": {"method": "r²SCAN", "program": "dft", "energy_above_hull_meV_per_atom": 37, "magnetic_order": "none"}, "notes_on_the_results": {"notes": ["A polar vibration is so soft that the coupling depends on small errors in the forces. The lowest polar one lies at 23 cm⁻¹, and its kinetic energy is 46% Hg, 38% Ag and 13% Se. Adding (2.5 meV)² to the square of each vibration's energy changes the coupling by more than our limit of 8%.", "ε∞ is 7.66 and ε₀ is 14.0, and 1/ε∞ − 1/ε₀, as a mean over directions, is 0.0582. The longitudinal polar modes that screen most lie between 3 and 58 meV. One mean stands for them only roughly. Of all this, only ε∞ counts as a value.", "Electrons, at Γ: the conductivity mass is 0.16, and α uses ⟨√m⟩² = 0.16. Summed over the polar modes, α is 0.76, and with a mean phonon of 16 meV the length √(ħ/2mω) is 38.2 Å. The polaron is bound by 12.2 meV, and its mass is 0.19. None of these numbers for the electrons counts as a value, since they rest on that soft vibration.", "Holes, at a point near k = (0, 0.44, 0.5): the conductivity mass is 0.96, and α uses ⟨√m⟩² = 1.1. Summed over the polar modes, α is 1.93, and with a mean phonon of 16 meV the length √(ħ/2mω) is 14.8 Å. The polaron is bound by 31.5 meV, and its mass is 1.5. With the band's anisotropy, the coupling is taken to add to the polaron's mass as α = 2.30 would in a round band. By direction and band, the masses run from about 0.62 to 3.8 or more, so one mass stands for them only roughly. None of these numbers for the holes counts as a value, since they rest on that soft vibration.", "With so narrow a calculated gap, ε∞ and a light band's mass can be far off, and the polarons' values with them."]}, "run_times": {"this_property": ["r²SCAN DFPT Γ-point phonons, permittivity and Born charges with their ground state (8 atoms, 128 k-points, 784-point k-mesh for the density and further k-points of its own for the field's response): 5.1 min on 16 vCPUs (AMD EPYC).", "r²SCAN single point with band energies (8 atoms, 128 k-points, bands at 105 k-points): 34 s on 4 vCPUs (AMD EPYC).", "r²SCAN single point with band energies (8 atoms, 128 k-points, bands at 196 k-points): 16 s on 16 vCPUs (AMD EPYC).", "Together these used 88 vCPU-minutes."]}}